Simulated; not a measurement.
{"formula": "BaAu2P4", "space_group": "Fddd", "property": "dielectric response", "method": {"name": "r²SCAN perturbation theory, at 0 K", "program": "dft"}, "notes": ["In our tests on crystals that have gaps under 1.5 eV and no Pb or Bi, the electronic permittivity was up to 40% off.", "The indices and the reflectance, at normal incidence, hold well below the gap and above the vibrations, and the polarisability is by Clausius and Mossotti's relation. A single permittivity is a mean over directions, and the single index and the reflectance follow from the mean electronic permittivity. The principal indices are listed lowest first, and the birefringence is their spread.", "Tensors have x along a and y in the plane of a and b, and a Born tensor is that of the atom at its site's listed position, with a row for each direction of the field.", "The listed frequencies are harmonic, at Γ and transverse, with each degenerate set given once. Stability away from Γ wasn't calculated.", "The values leave out spin–orbit coupling."], "caution": "Some of these results are doubtful; see the notes after them.", "values": {"static_permittivity": 19.7, "electronic_permittivity": 11.3, "ionic_permittivity": 8.39, "refractive_index": 3.37, "principal_refractive_indices": [2.886, 3.537, 3.625], "birefringence": 0.738, "reflectance_below_the_gap": 0.294, "electronic_polarisability_Å3_per_formula_unit": 30.2, "static_permittivity_tensor": [[23.9, 0, 0], [0, 21.4, 0], [0, 0, 13.8]], "electronic_permittivity_tensor": [[12.5, 0, 0], [0, 13.1, 0], [0, 0, 8.33]], "born_charges_e": [{"site": "Ba", "mean": 3.32, "tensor": [[3.57, 0, 0], [0, 2.99, 0], [0, 0, 3.39]]}, {"site": "Au", "mean": -0.22, "tensor": [[0.37, 0.79, 0], [1.1, -0.21, 0], [0, 0, -0.82]]}, {"site": "P", "mean": -0.72, "tensor": [[-1.08, 0.35, 0.34], [0.51, -0.64, -0.22], [0.23, -0.08, -0.44]]}], "infrared_active_frequencies_cm-1": [21, 29, 64, 71, 76, 123, 125, 134, 141, 146, 305, 307, 325, 430], "permittivity_that_each_adds": [1.6, 0.79, 1.84, 1.9, 1.77, 0.0, 0.02, 0.12, 0.05, 0.03, 0.17, 0.09, 0.01, 0.0], "other_optical_frequencies_cm-1": [35, 47, 56, 63, 70, 73, 74, 83, 87, 92, 152, 258, 261, 306, 306, 321, 329, 330, 415, 418, 430, 442, 444, 453, 454], "highest_polar_longitudinal_frequency_cm-1": 430}, "structure": {"origin_choice": 2, "cell": {"a": 6.456, "b": 9.061, "c": 22.313}, "sites": [["Ba", "8a", 0.125, 0.125, 0.125], ["Au", "16g", 0.125, 0.125, 0.2892], ["P", "32h", 0.0638, 0.0116, 0.546]], "relaxed_in": "r²SCAN", "starting_structure": "a measured one from the Crystallography Open Database"}, "ground_state": {"method": "r²SCAN", "program": "dft", "energy_above_hull_meV_per_atom": 0, "magnetic_order": "none"}, "notes_on_the_results": {"notes": ["The least direct gap is only 0.86 eV in r²SCAN, whose gaps are usually too narrow, so the electronic permittivity and the figures that follow from it may be too large. In our tests r²SCAN's ε∞ was 7% above measurement in GaAs, but 29% in Cu₂O, whose band edge has d states.", "Of the 8.39 that the ions add to the mean permittivity, 1.90 comes from the vibration at 71 cm⁻¹ (kinetic energy 71% Ba and 25% Au), 1.84 from that at 64 cm⁻¹ (69% Ba, 16% P and 15% Au) and 1.77 from that at 76 cm⁻¹ (79% Ba and 17% Au). The lowest vibration that adds 0.1 or more is at 21 cm⁻¹ (67% Au and 25% P), and adds 1.60. The polar vibrations' mean frequency, weighted by what each adds and taken over inverse squares, is 39 cm⁻¹.", "The lowest optical vibration's kinetic energy is 67% Au and 25% P, and the highest one's 100% P.", "The structure's symmetry forbids piezoelectricity.", "The remaining notes are on the crystal's structure and ground state.", "In r²SCAN, a gap as narrow as this crystal's is often half the real one, or less."], "on_the_method": {"known_error": "In our tests against measurements, in r²SCAN, electronic permittivities over 5, in transition metals' compounds, were typically 16% too high (12 crystals), and static ones under 20 in those compounds were 13% off (10, mostly measured at room temperature)."}}, "run_times": {"this_property": ["r²SCAN DFPT Γ-point phonons, permittivity and Born charges with their ground state (14 atoms, 96 k-points, 280-point k-mesh for the density and further k-points of its own for the field's response): 2.0 min on 16 vCPUs (AMD EPYC).", "r²SCAN DFPT Γ-point phonons with their ground state (14 atoms, 297 k-points): 1.8 min on 16 vCPUs (AMD EPYC).", "Together these used 62 vCPU-minutes."]}}